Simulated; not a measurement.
{"formula": "Ca2Al7", "space_group": "R-3m", "property": "orbital make-up of the electronic states", "method": {"name": "r²SCAN, with Löwdin's projections of the states", "program": "our DFT code", "known_error": "In our tests on 61 crystals, our DFT code and VASP agreed within 0.05 eV on a centre and 1 point on a share nine times in ten, but another choice of orbitals often changes a share by 10 to 60% of itself, and typically moves a centre by 0.1 eV, or by 0.3 for an early metal's d and 0.7 for a metal's p."}, "notes": ["Our DFT code projects the states on free atoms' orbitals, made orthogonal by Löwdin's method, and our own script averages over energy, so counts and shares are approximate.", "A shell's centre is the mean energy of the middle 80% of its filled states, over all its element's atoms, and its marks are the means around their 10% and 90% points. Its count includes its share of the bonds, so a formally empty shell has one too.", "Energies are from the Fermi level, and states are counted down to −17 eV. A shell may have gaps between its marks, so its centre is a mean and needn't be a level. Weight in a distant band can pull a mark far out, and the centre too.", "Densities of states are of both spins, and are converged to about 5%, except beside narrow peaks and in dips. Those at the Fermi level are averaged over about 0.1 eV, so beside a steep edge they take in its tail.", "The rest of the states lies in shells that aren't named, such as most elements' outer s, or in no orbital, as between the atoms. Most metals' empty p shells aren't projected on, so their neighbours' counts and shares take in part of that weight.", "The empty d shell of Ca is projected on for the shares, and not for the counts.", "The d shell of Ca is wide enough to take in part of the neighbours' states, so its weight at the Fermi level can be too high."], "structure": {"cell": {"a": 5.634, "c": 39.586}, "sites": [["Ca", "6c", 0, 0, 0.3496], ["Ca", "6c", 0, 0, 0.4473], ["Al", "3a", 0, 0, 0], ["Al", "6c", 0, 0, 0.1109], ["Al", "6c", 0, 0, 0.221], ["Al", "9d", 0.5, 0, 0.5], ["Al", "18h", 0.1641, 0.8359, 0.7234]], "relaxed_in": "r²SCAN", "starting_structure": "a calculated one from the Alexandria database"}, "values": {"filled_shells": {"Al 3p": {"electrons_per_atom": 2.4, "centre_eV": -3.5, "lower_mark_eV": -7.7, "upper_mark_eV": -0.7}}, "states_at_the_fermi_level_per_eV_per_atom": 0.4, "mean_states_per_eV_per_atom_in_ranges_from_the_fermi_level": {"−1.5 to 0 eV": 0.38, "−0.3 to 0 eV": 0.42, "0 to 0.3 eV": 0.44, "0 to 1.5 eV": 0.44}, "shares_at_the_fermi_level_percent": {"Al 3p": 56, "Ca 3d": 20, "the rest": 25}, "states_at_the_fermi_level_per_eV_per_atom_of_its_element": {"Ca 3d": 0.36, "Al 3p": 0.29}}, "ground_state": {"method": "r²SCAN", "program": "our DFT code", "energy_above_hull_meV_per_atom": 23, "magnetic_order": "none"}, "notes_on_the_results": {"notes": ["Within 1.5 eV of the Fermi level the density of states, per eV and atom and averaged over about 0.1 eV, is highest (0.59) at the upper end of that range. Within 1.5 eV of the Fermi level it is lowest (0.31) at −0.80 eV."]}, "run_times": {"this_property": ["Our DFT code, r²SCAN single point with density of states, 2 runs (18 atoms, 8×8×8 k-mesh, 14×14×14 k-mesh for the density of states): 48 to 49 s each on 16 vCPUs (AMD EPYC).", "Of these, the runs added for the analysis of the shells (methods run: r²SCAN) used 13 vCPU-minutes.", "Of these, the runs added for the analysis of the Fermi level (methods run: r²SCAN) used 13 vCPU-minutes.", "A calculation may also rest on runs that weren't added for it."]}}